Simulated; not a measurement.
{"formula": "Ca4Ag3Zn", "space_group": "Pmm2", "property": "orbital make-up of the electronic states", "method": {"name": "r²SCAN, with Löwdin's projections of the states", "program": "our DFT code", "known_error": "In our tests on 61 crystals, our DFT code and VASP agreed within 0.05 eV on a centre and 1 point on a share nine times in ten, but another choice of orbitals often changes a share by 10 to 60% of itself, and typically moves a centre by 0.1 eV, or by 0.3 for an early metal's d and 0.7 for a metal's p."}, "notes": ["Our DFT code projects the states on free atoms' orbitals, made orthogonal by Löwdin's method, and our own script averages over energy, so counts and shares are approximate.", "A shell's centre is the mean energy of the middle 80% of its filled states, over all its element's atoms, and its marks are the means around their 10% and 90% points. Its count includes its share of the bonds, so a formally empty shell has one too.", "In our tests against measurement (in arXiv:1505.05245 and arXiv:2007.11150), r²SCAN put the d states of Zn and Cd 1.6 to 3.2 eV too high.", "Energies are from the Fermi level, and states are counted down to −12 eV, or −17 for Zn 3d. A shell may have gaps between its marks, so its centre is a mean and needn't be a level. Weight in a distant band can pull a mark far out, and the centre too.", "Densities of states are of both spins, and are converged to about 5%, except beside narrow peaks and in dips. Those at the Fermi level are averaged over about 0.1 eV, so beside a steep edge they take in its tail.", "The empty d shell of Ca is projected on for the shares, and not for the counts.", "The d shell of Ca is wide enough to take in part of the neighbours' states, so its weight at the Fermi level can be too high."], "caution": "Some of these results are doubtful; see the notes after them.", "values": {"filled_shells": {"Ag 4d": {"electrons_per_atom": 9.9, "centre_eV": -5.15, "lower_mark_eV": -5.7, "upper_mark_eV": -4.6}, "Zn 3d": {"electrons_per_atom": 10.0, "centre_eV": -7.41, "lower_mark_eV": -7.5, "upper_mark_eV": -7.4}}, "states_at_the_fermi_level_per_eV_per_atom": 0.55, "mean_states_per_eV_per_atom_in_ranges_from_the_fermi_level": {"−1.5 to 0 eV": 0.39, "−0.3 to 0 eV": 0.58, "0 to 0.3 eV": 0.58, "0 to 1.5 eV": 0.76}, "shares_at_the_fermi_level_percent": {"Ca 3d": 48, "Ag 4d": 2, "the rest": 50}, "states_at_the_fermi_level_per_eV_per_atom_of_its_element": {"Ca 3d": 0.53, "Ag 4d": 0.024, "Zn 3d": 0.005}}, "structure": {"cell": {"a": 4.105, "b": 4.562, "c": 11.386}, "sites": [["Ca", "1a", 0, 0, 0], ["Ca", "1b", 0, 0.5, 0.286], ["Ca", "1c", 0.5, 0, 0.5005], ["Ca", "1d", 0.5, 0.5, 0.7863], ["Ag", "1a", 0, 0, 0.717], ["Ag", "1b", 0, 0.5, 0.5692], ["Ag", "1c", 0.5, 0, 0.2086], ["Zn", "1d", 0.5, 0.5, 0.0759]], "relaxed_in": "r²SCAN", "starting_structure": "a calculated one from the Materials Project"}, "ground_state": {"method": "r²SCAN", "program": "our DFT code", "energy_above_hull_meV_per_atom": 6, "magnetic_order": "none"}, "notes_on_the_results": {"notes": ["Within 1.5 eV of the Fermi level the density of states, per eV and atom and averaged over about 0.1 eV, is highest (0.95) at +1.45 eV. Within 1.5 eV of the Fermi level it is lowest (0.17) at −1.45 eV.", "The rest of the states lies in shells that aren't named, such as most elements' outer s, or in no orbital, as between the atoms. At the Fermi level it is so large that the named shells are a poor description. Most metals' empty p shells aren't projected on, so their neighbours' counts and shares take in part of that weight."]}, "run_times": {"this_property": ["Our DFT code, r²SCAN single point with density of states, 2 runs (8 atoms, 216 k-points, 1,440-point k-mesh for the density of states): 38 to 47 s each on 16 vCPUs (AMD EPYC).", "Of these, the runs added for the analysis of the shells (methods run: r²SCAN) used 13 vCPU-minutes.", "Of these, the runs added for the analysis of the Fermi level (methods run: r²SCAN) used 10 vCPU-minutes.", "A calculation may also rest on runs that weren't added for it."]}}